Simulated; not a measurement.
{"formula": "ScMgIr", "space_group": "I4mm", "property": "plasma frequency and Fermi velocity", "method": {"name": "r²SCAN", "program": "The DFT code and BoltzTraP2 26.3.1", "known_error": "In our tests on 28 metals, its plasma frequencies missed the measured ones by 13% in the median and were mostly too high, most of all in the magnets Fe and FeSn, at 1.7 and 2.6 times the measured."}, "notes": ["The sums over the Fermi surface are at 300 K, without spin–orbit coupling. The plasma frequency is Drude's, unscreened. All electrons are taken to have one mean free path λ, which isn't calculated. Correlations that make electrons heavier are left out."], "caution": "Some of these results are doubtful; see the notes after them.", "values": {"plasma_frequency_eV": 0.82, "rms_fermi_velocity_1e5_m_per_s": 3.24, "resistivity_times_mean_free_path_1e-16_ohm_m2": 279, "lowest_plasma_frequency_eV": 0.69, "highest_plasma_frequency_eV": 1.03, "resistivity_times_mean_free_path_along_best_axis_1e-16_ohm_m2": 199, "resistivity_times_mean_free_path_along_worst_axis_1e-16_ohm_m2": 348}, "structure": {"cell": {"a": 3.202, "c": 10.788}, "sites": [["Sc", "2a", 0, 0, 0], ["Mg", "2a", 0, 0, 0.2796], ["Ir", "2a", 0, 0, 0.6348]], "relaxed_in": "r²SCAN", "starting_structure": "a calculated one from the Alexandria database"}, "ground_state": {"method": "r²SCAN", "program": "dft", "energy_above_hull_meV_per_atom": 116, "magnetic_order": "none"}, "notes_on_the_results": {"notes": ["The plasma frequency is 0.69 eV in the ab plane and 1.03 along c, with a root mean square of 0.82. On their own k-mesh, these sums have 0.045 states per eV and atom at the Fermi level.", "The resistivity times λ is 348 × 10⁻¹⁶ Ω m² in the ab plane and 199 along c, with a harmonic mean of 279.", "These figures aren't quite converged: between the two densest k-meshes that were used, the lowest, the middle and the highest plasma frequency differ by 0.02, 0.02 and 0.04 eV, and their root mean square by 4%.", "A check of the slopes at some points suggests that the interpolation makes the plasma frequency about 3% too low.", "In this method it has few carriers, whose number rests on a slight overlap of the bands, so these figures are only rough.", "The remaining notes are on the crystal's structure and ground state.", "The ground state's bands, in r²SCAN, touch or overlap only slightly, and that functional can close a real gap."]}, "run_times": {"this_property": ["r²SCAN single point with band energies, 8 runs (3 atoms, 800 k-points): from 11 s (bands at 117 k-points) to 23 s (bands at 320 k-points) on 4 vCPUs (Intel Xeon), summing to 2.6 min.", "r²SCAN single point with band energies, 7 runs (3 atoms, 800 k-points): from 12 s (bands at 3,011 k-points) to 34 s (bands at 3,356 k-points) on 16 vCPUs (Intel Xeon), summing to 2.5 min.", "BoltzTraP2, band interpolation and Boltzmann transport, 4 runs (3 atoms): from 3 s (3 bands, 117 irreducible k-points) to 32 s (3 bands, 2,208 irreducible k-points) on 4 vCPUs (AMD EPYC), summing to 44 s.", "BoltzTraP2, band interpolation and Boltzmann transport, 2 runs (3 atoms, 5 bands): 2.6 min (6,022 irreducible k-points) and 15 min (13,427 irreducible k-points) on 32 vCPUs.", "Together these used 10 vCPU-hours."]}}